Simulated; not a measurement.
{"formula": "Hf3CuGa3", "space_group": "C2/m", "property": "relaxed structure and formation energy", "method": {"name": "r²SCAN", "program": "dft", "known_error": "On alloys and other crystals with few anions or none in our tests, it missed measured formation enthalpies by 0.05 eV per atom and volumes by 1.5% on average. Its competing phases and elements may have used any of our builds. Put on one zero, their energies agreed within 0.13 meV per atom in nine of ten, but about one magnetic run in fifty ended in another state."}, "notes": ["A learned potential took the relaxation's first steps, and DFT finished it. No distortion of lower symmetry was looked for, except any that an order of spins or orbitals brings, so the crystal may be unstable against one.", "The values with spin–orbit coupling rest on a further run, with no atom moved. All the others leave it out.", "The hull is built from a list of measured and predicted phases of these elements, in the same method. Most of those were relaxed by a learned potential and then loosely by DFT, which in a few left the potential's cell as it was.", "In our tests the cohesive energies of 22 transition metals missed by 0.4 eV per atom on average, and a compound carries its elements' errors in proportion.", "The states at the Fermi level are averaged over about 0.1 eV.", "A label such as Hf1 counts that element's sites, in the structure's order.", "The formation energy is relative to hcp Hf, fcc Cu and α-Ga.", "Our list of phases has no other structure of this formula, so none was compared."], "values": {"formation_energy_eV_per_atom": -0.524, "energy_above_hull_meV_per_atom": 22, "cohesive_energy_eV_per_atom": 5.02, "band_gap_eV": 0.0, "states_at_fermi_level_per_eV_per_atom": 0.62, "unenhanced_sommerfeld_coefficient_mJ_per_K2_per_mol_of_atoms": 1.47, "density_g_per_cm3": 11.03, "volume_Å3_per_atom": 17.38, "magnetic_order": "none", "formation_energy_with_spin_orbit_eV_per_atom": -0.523, "band_gap_with_spin_orbit_eV": 0.0, "states_at_fermi_level_with_spin_orbit_per_eV_per_atom": 0.62, "dimensions_of_bonding": 3, "is_polar": false, "nearest_neighbours_Å": {"Cu–Ga": 2.36, "Ga–Ga": 2.48, "Hf–Ga": 2.74}, "neighbours": {"Hf1": "7 Ga at 2.74 to 3.23 Å, 4 Cu (2 at 2.87, 1 at 2.93 and 1 at 3.19 Å) and 5 Hf at 3.38 to 3.65 Å", "Hf2": "7 Ga at 2.75 to 3.00 Å and 8 Hf at 3.35 to 3.73 Å", "Hf3": "6 Ga at 2.77 to 2.95 Å, 2 Cu at 2.95 Å and 7 Hf at 3.35 to 3.73 Å", "Cu": "4 Ga (2 at 2.36, 1 at 2.44 and 1 at 2.54 Å) and 6 Hf at 2.87 to 3.19 Å", "Ga1": "3 Cu (2 at 2.36 and 1 at 2.54 Å), 1 Ga at 2.55 Å and 6 Hf at 2.85 to 3.23 Å", "Ga2": "2 Ga at 2.48 and 2.50 Å and 7 Hf at 2.75 to 3.00 Å", "Ga3": "1 Cu at 2.44 Å, 1 Ga at 2.50 Å and 7 Hf at 2.74 to 2.95 Å"}, "shortest_distances_of_other_pairs_Å": {"Cu–Cu": 3.4}, "lowest_mixture_of_other_formulas": [{"formula": "HfGa", "space_group": "I4_1/amd", "share_of_atoms": 0.571, "formation_energy_eV_per_atom": -0.604, "structure_is_by_analogy": true}, {"formula": "HfCuGa", "space_group": "P6_3mc", "share_of_atoms": 0.429, "formation_energy_eV_per_atom": -0.467, "structure_is_from": "Alexandria"}], "energy_above_that_mixture_meV_per_atom": 22}, "structure": {"cell": {"a": 9.98, "b": 3.964, "c": 13.033, "beta": 109.34}, "sites": [["Hf", "4i", 0.0228, 0, 0.3756], ["Hf", "4i", 0.1064, 0, 0.9209], ["Hf", "4i", 0.2403, 0, 0.2243], ["Cu", "4i", 0.2629, 0, 0.6089], ["Ga", "4i", 0.3657, 0, 0.455], ["Ga", "4i", 0.3836, 0, 0.926], ["Ga", "4i", 0.4755, 0, 0.7693]], "relaxed_in": "r²SCAN", "before_relaxation": {"source": "a calculated one from the Alexandria database", "space_group": "C2/m", "cell": {"a": 10.042, "b": 3.996, "c": 13.114, "beta": 109.2}, "sites": [["Hf", "4i", 0.0228, 0, 0.3755], ["Hf", "4i", 0.1057, 0, 0.9209], ["Hf", "4i", 0.2397, 0, 0.2241], ["Cu", "4i", 0.2632, 0, 0.6101], ["Ga", "4i", 0.3657, 0, 0.4553], ["Ga", "4i", 0.3825, 0, 0.9261], ["Ga", "4i", 0.4771, 0, 0.7696]]}}, "notes_on_the_results": {"notes": ["The HfGa in the mixture lies 29 meV per atom below a measured form, which is in space group Pbcm (COD 1522450).", "The relaxed crystal is itself among the listed phases, one from Alexandria.", "No lower state came from starting with parallel or opposed spins."]}, "run_times": {"relaxation_and_ground_state": ["The learned potential PET-MAD, first guess at the structure, which DFT may not use (14 atoms): 11 s on 4 vCPUs (AMD EPYC).", "r²SCAN single point, 8 runs (14 atoms): from 19 s (144 k-points, spin-polarised, light settings) to 82 s (441 k-points) on 4 vCPUs, summing to 7.5 min.", "r²SCAN single point, 2 runs (spin-polarised, light settings): 18 s (14 atoms, 144 k-points) and 35 s (28 atoms, 72 k-points) on 16 vCPUs.", "r²SCAN single point (28 atoms, 72 k-points, spin-polarised, light settings): 5 s on one H100 GPU.", "r²SCAN relaxation (14 atoms, 144 k-points, 5 steps): 71 s on 4 vCPUs (Intel Xeon Platinum 8488C).", "r²SCAN single point with band energies (14 atoms, 200 k-points, bands at 252 k-points): 71 s on 4 vCPUs (AMD EPYC 9R45).", "r²SCAN single point with density of states (14 atoms, 108 k-points, 864-point k-mesh for the density of states): 22 s on 16 vCPUs (AMD EPYC 9R45).", "r²SCAN+SOC single point with density of states (14 atoms, 108 k-points, 864-point k-mesh for the density of states): 83 s on 16 vCPUs (AMD EPYC).", "Together these used 83 vCPU-minutes and 5 s of an H100."]}}